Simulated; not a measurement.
{"film": "amorphous Ga–Zn oxide (Ga:Zn = 1:2)", "defect": "one added H", "method": "Plane-wave PAW DFT in VASP 6.6.1, with the potentials In_d, Ga_d_GW, Zn, O and H, at 450 eV, in a periodic amorphous cell of about 72 metal atoms, made self-consistent at the one k-point (¼, ¼, ¼). Each run begins with a rough one in PBEsol, which in a charged cell gives a BRMIX warning, as it starts from neutral atoms. Every run is a single point at a structure that r²SCAN relaxed in our DFT code, in a cell that a learned potential had quenched. A defect's structure is a minimum from a search about one site. It needn't be the lowest there, nor its charge the stable one. The cell has one defect for about 100 O, and a uniform background cancels any charge. Its O are matched to the perfect film's by the least movement, which also names any vacant site, and a distance from the defect is from the nearest of that site and its H. The O K edge is the absorption of X-rays by one O's 1s electron, in the dipole approximation, as the mean of three polarisations. The cell is made self-consistent, without spin, with a whole 1s electron or half of one taken from that O and from the cell, in the meta-GGA r²SCAN or LAK. With that density held, the empty levels are found at four special k-points. A line's energy is its level, plus the cost in total energy of the whole hole in the same functional, plus one constant for each method, which puts crystalline ZnO's highest peak at 537.6 eV, the median of seven published spectra, which span 1.1 eV. Lines are Gaussians, 1 eV wide at half height, and there are no vibrations or excitations of a second electron. Everything is for 528 to 548 eV. The edge is where the cross-section first reaches 0.25 Mb, the mean energy is weighted by it, and a peak is a maximum that stands out by 3% of the highest. An initial-state shift is the depth of r²SCAN's 1s level with no hole, less the mean in the perfect cell. For that, the levels of the half of the atoms that lie furthest from the defect are aligned with the perfect cell's. The O is the hydroxyl's, or at a vacancy the one within 4 Å whose level the vacancy changes most, up or down. It's compared with the O at the same site of the perfect film. A film's spectrum would be the mean over all its O. The initial-state shifts aren't corrected for the charged defect's periodic images or background. In, Ga and Zn count as bonded to O within 2.65, 2.35 and 2.5 Å, and to H within 2.45, 2.2 and 2.25, and H to O within 1.3.", "film's_making": "The film is modelled by 7 cubic, periodic and stoichiometric cells of 156 atoms, with no surface and no hydrogen of their own. A learned potential cooled each from a melt, at 30 K/ps from 1,900 to 700 K, at no pressure. Most compositions were cooled more slowly, but those like this one then tend to crystallise. 1 more of this film's cells was dropped for beginning to crystallise. r²SCAN relaxed the cells to zero pressure, though a cube keeps a shear stress of about 1 GPa, and aged them: it put a vacancy (neutral, and +2) or a proton at each O, or a hydride beside each metal atom, relaxed, undid that and relaxed again, and kept any form that was over 0.04 eV lower with no O–O or metal–metal bond. A wider search can still find lower ones. A sputtered or ALD film isn't made so, and its structure may differ.", "known_errors": "At three sites in r²SCAN with a whole hole, a 3×3×3 mesh in place of the four k-points changed the cross-section by 1% on average, and moved the edge and peaks by at most 0.1 eV, though a faint peak can come or go. No larger cell was tried, and no second code has repeated a spectrum.", "lab_check": "Six measured peaks of crystalline β-Ga₂O₃, In₂O₃ and Mg(OH)₂ were compared with our nearest ones. On the scale that we had fixed beforehand, from the highest peaks of ZnO and MgO, r²SCAN's with a whole hole were 1.0 eV off on average, or 30% of the peaks' spacing, which misses our bar of 15%. That matched different peaks of MgO, so after seeing the spectra we set the scale here on ZnO alone. On it the miss is 0.5 eV (15%) with a whole hole in either functional, which is no fresh test. Half a hole does as well on the oxides, but gives no separate first peak in the hydroxide. The heights weren't checked, and we found no measured spectrum of a film like these or of a defect.", "series": "O K edges: added H atoms in amorphous Ga–Zn oxide (Ga:Zn = 1:2)", "cell": {"name": "cell 4, site 120", "atoms_with_no_defect": "Ga24 Zn48 O84", "side_Å": 12.56, "film's_density_g/cm³": 5.14}, "charge": "+1", "hydrogen_is": "a hydroxyl", "atoms_within_4_Å_of_the_defect_or_described_below,_by_their_numbers_in_this_cell,_xyz_in_Å": "H 156: 0.00 0.00 0.00; O 137: -0.38 -0.66 0.62; O 110: 0.06 1.50 -1.12; Zn 54: -0.64 -2.09 -0.82; Zn 26: -2.16 0.13 1.05; Ga 17: 1.32 2.22 0.11; O 96: 1.61 1.20 1.63; Zn 29: 0.26 0.21 2.69; O 127: -0.58 -1.41 -2.56; Zn 69: -1.75 2.26 -1.08; Ga 14: 1.10 -2.46 1.77; O 116: 0.80 -3.16 0.10; O 126: 3.01 -1.12 -0.58; Ga 22: 1.40 1.52 -2.56; Zn 31: 3.15 -0.11 1.06; O 103: -3.17 0.99 -0.31; O 120: -1.59 0.86 2.81; O 83: 2.57 2.17 -1.23; O 148: 0.27 -1.74 3.31; O 86: -2.37 -2.92 -0.46; O 149: -1.84 3.36 0.61; Zn 68: -1.23 -0.15 -3.69; O 84: 2.73 -1.69 2.22; O 106: -3.14 -1.35 1.97", "about_this_form": ["The film doesn't go back once this defect is undone, so its changes include a lasting rearrangement."], "O": "atom 137", "is": "a hydroxyl's O", "neighbours_(and_how_many_O_each_metal_has)": "Zn at 2.00 Å (4 O), Zn at 2.05 Å (4 O), Zn at 2.34 Å (5 O); H at 0.981 Å", "from_the_defect_Å": 0.98, "in_the_perfect_film": "Ga at 1.87 Å (4 O), Zn at 2.01 Å (4 O), Zn at 2.06 Å (4 O), Zn at 2.12 Å (5 O)", "moved_from_there_Å": 0.62, "initial-state_shift_in_r²SCAN_eV": 0.71, "of_which_the_change_from_the_perfect_film_eV": 0.67, "absorption_in_the_perfect_film": {"cross-section_in_Mb_at_every_0.5_eV_from_528_eV": {"r²SCAN, whole hole": "0.00 0.00 0.00 0.00 0.00 0.00 0.01 0.05 0.17 0.42 0.71 0.97 1.26 1.24 0.98 0.87 0.85 0.80 0.69 0.64 0.62 0.54 0.53 0.57 0.54 0.48 0.47 0.52 0.56 0.51 0.46 0.45 0.42 0.39 0.39 0.40 0.41 0.40 0.37 0.32 0.33", "r²SCAN, half a hole": "0.00 0.00 0.00 0.00 0.00 0.01 0.03 0.09 0.21 0.34 0.48 0.71 1.10 1.41 1.24 1.05 1.06 1.00 0.90 0.84 0.71 0.64 0.69 0.70 0.62 0.58 0.58 0.67 0.72 0.66 0.61 0.54 0.48 0.48 0.49 0.49 0.47 0.44 0.38 0.37 0.42", "LAK, whole hole": "0.00 0.00 0.00 0.00 0.00 0.00 0.02 0.07 0.20 0.46 0.73 1.00 1.25 1.16 0.91 0.85 0.83 0.75 0.64 0.61 0.59 0.52 0.51 0.55 0.52 0.47 0.46 0.49 0.53 0.50 0.44 0.43 0.40 0.37 0.38 0.40 0.41 0.39 0.36 0.31 0.33"}, "peaks_in_eV_(and_Mb)": {"r²SCAN, whole hole": "534.2 (1.30), 539.6 (0.57), 542.0 (0.56)", "r²SCAN, half a hole": "534.5 (1.41), 539.3 (0.71), 541.9 (0.72)", "LAK, whole hole": "534.1 (1.27), 539.6 (0.55), 542.0 (0.53)"}, "edge_eV": {"r²SCAN, whole hole": 532.19, "r²SCAN, half a hole": 532.16, "LAK, whole hole": 532.11}, "mean_energy_eV": {"r²SCAN, whole hole": 538.62, "r²SCAN, half a hole": 538.93, "LAK, whole hole": 538.58}}, "absorption_with_the_defect": {"cross-section_in_Mb_at_every_0.5_eV_from_528_eV": {"r²SCAN, whole hole": "0.00 0.00 0.00 0.00 0.00 0.00 0.00 0.00 0.00 0.02 0.08 0.22 0.39 0.55 0.71 0.89 1.10 1.33 1.35 1.16 1.07 1.18 1.34 1.15 0.86 0.70 0.56 0.50 0.45 0.38 0.35 0.34 0.33 0.33 0.34 0.36 0.38 0.38 0.37 0.37 0.33", "r²SCAN, half a hole": "0.00 0.00 0.00 0.00 0.00 0.00 0.00 0.00 0.02 0.05 0.12 0.23 0.32 0.40 0.52 0.70 0.87 0.93 0.95 1.02 1.03 1.06 1.27 1.40 1.47 1.29 1.04 0.94 0.78 0.61 0.55 0.51 0.46 0.42 0.41 0.43 0.46 0.47 0.48 0.43 0.36", "LAK, whole hole": "0.00 0.00 0.00 0.00 0.00 0.00 0.00 0.00 0.00 0.02 0.08 0.21 0.38 0.53 0.71 0.91 1.15 1.36 1.31 1.10 1.01 1.13 1.29 1.13 0.85 0.69 0.55 0.49 0.44 0.38 0.34 0.34 0.33 0.33 0.34 0.35 0.37 0.38 0.37 0.37 0.34"}, "peaks_in_eV_(and_Mb)": {"r²SCAN, whole hole": "536.8 (1.38), 539.0 (1.35), 546.2 (0.39)", "r²SCAN, half a hole": "539.9 (1.47), 546.9 (0.48)", "LAK, whole hole": "536.7 (1.38), 539.0 (1.29), 546.4 (0.38)"}, "edge_eV": {"r²SCAN, whole hole": 533.6, "r²SCAN, half a hole": 533.62, "LAK, whole hole": 533.62}, "mean_energy_eV": {"r²SCAN, whole hole": 539.34, "r²SCAN, half a hole": 540.06, "LAK, whole hole": 539.33}}, "change_from_the_perfect_film_eV": {"edge": {"r²SCAN, whole hole": 1.41, "r²SCAN, half a hole": 1.47, "LAK, whole hole": 1.5}, "mean energy": {"r²SCAN, whole hole": 0.72, "r²SCAN, half a hole": 1.13, "LAK, whole hole": 0.76}}, "run_times": ["r²SCAN ground state, with core levels and field gradients, in VASP, 2 runs (156 to 157 atoms): 521 to 527 s each on 16 vCPUs (Intel Xeon).", "r²SCAN single point with a core hole, and its absorption at that density, in VASP, 2 runs (156 to 157 atoms): 1,602 to 2,203 s each on 16 vCPUs (AMD EPYC, Intel Xeon).", "r²SCAN single point with half a core hole, and its absorption at that density, in VASP, 2 runs (156 to 157 atoms): 1,920 to 7,378 s each on 16 vCPUs (AMD EPYC, Intel Xeon).", "LAK single point with a core hole, and its absorption at that density, in VASP, 2 runs (156 to 157 atoms): 2,340 to 2,385 s each on 16 vCPUs (AMD EPYC).", "LAK ground state, with core levels and field gradients, in VASP, 2 runs (156 to 157 atoms): 581 to 604 s each on 16 vCPUs (AMD EPYC, Intel Xeon)."]}